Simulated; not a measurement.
{"formula": "HfBi", "space_group": "P2_13", "property": "relaxed structure and formation energy", "method": {"name": "r²SCAN", "program": "dft", "known_error": "On compounds other than oxides and halides in our tests, it missed measured formation enthalpies by 0.06 eV per atom and volumes by 1.6% on average. Its competing phases and elements may have used any of our builds. Put on one zero, their energies agreed within 0.13 meV per atom in nine of ten, but about one magnetic run in fifty ended in another state."}, "notes": ["A learned potential took the relaxation's first steps, and DFT finished it. No distortion of lower symmetry was looked for, except any that an order of spins or orbitals brings, so the crystal may be unstable against one.", "The values with spin–orbit coupling rest on a further run, with no atom moved. All the others leave it out. In our tests on four compounds of Pb, formation energies lay 0.12 eV per atom below measured enthalpies on average without the coupling, and 0.03 below with it.", "The hull is built from a list of measured and predicted phases of these elements, in the same method. Most of those were relaxed by a learned potential and then loosely by DFT, which in a few left the potential's cell as it was.", "In our tests the cohesive energies of 22 transition metals missed by 0.4 eV per atom on average, and a compound carries its elements' errors in proportion.", "Without spin–orbit coupling, which lowers free atoms of Tl, Pb, Bi and Po, the cohesive energy is too high.", "The states at the Fermi level are averaged over about 0.1 eV.", "The formation energy is relative to hcp Hf and rhombohedral Bi."], "values": {"formation_energy_eV_per_atom": -0.227, "energy_above_hull_meV_per_atom": 23, "cohesive_energy_eV_per_atom": 4.55, "band_gap_eV": 0.0, "states_at_fermi_level_per_eV_per_atom": 0.42, "unenhanced_sommerfeld_coefficient_mJ_per_K2_per_mol_of_atoms": 1.0, "density_g_per_cm3": 13.48, "volume_Å3_per_atom": 23.87, "magnetic_order": "none", "formation_energy_with_spin_orbit_eV_per_atom": -0.194, "band_gap_with_spin_orbit_eV": 0.0, "states_at_fermi_level_with_spin_orbit_per_eV_per_atom": 0.42, "dimensions_of_bonding": 3, "is_polar": false, "nearest_neighbours_Å": {"Hf–Bi": 2.99}, "neighbours": {"Hf": "7 Bi (1 at 2.99, 3 at 3.03 and 3 at 3.17 Å) and 6 Hf at 3.54 Å", "Bi": "7 Hf (1 at 2.99, 3 at 3.03 and 3 at 3.17 Å) and 6 Bi at 3.56 Å"}, "lowest_mixture_of_other_formulas": [{"formula": "Hf8Bi9", "space_group": "P4/nmm", "share_of_atoms": 0.85, "formation_energy_eV_per_atom": -0.245, "structure_is_by_analogy": true}, {"formula": "Hf2Bi", "space_group": "C2/m", "share_of_atoms": 0.15, "formation_energy_eV_per_atom": -0.212, "structure_is_from": "the Materials Project"}], "energy_above_that_mixture_meV_per_atom": 13}, "structure": {"cell": {"a": 5.758}, "sites": [["Hf", "4a", 0.1067, 0.1067, 0.1067], ["Bi", "4a", 0.4061, 0.4061, 0.4061]], "relaxed_in": "r²SCAN", "before_relaxation": {"source": "a guess, made by putting other elements into another crystal's structure, and relaxing or resizing it with learned potentials", "space_group": "P2_13", "cell": {"a": 5.784}, "sites": [["Hf", "4a", 0.1041, 0.1041, 0.1041], ["Bi", "4a", 0.408, 0.408, 0.408]]}}, "notes_on_the_results": {"notes": ["The crystal lies 23 meV per atom above another structure of this formula, one from the Materials Project in space group Cmcm. That structure has a formation energy of −0.250 eV per atom and 24.7 Å³ per atom, and is listed with 12 atoms in its primitive cell. On its own mesh of k-points, that structure's gap is zero in r²SCAN.", "The relaxed crystal is itself among the listed phases, one built by analogy with a form of HfSb.", "No lower state came from starting with parallel spins."]}, "run_times": {"relaxation_and_ground_state": ["The learned potential PET-MAD, first guess at the structure, which DFT may not use (8 atoms): 19 s on 4 vCPUs (Intel Xeon).", "r²SCAN single point, 5 runs (8 atoms): from 7 s (54 k-points, spin-polarised) to 13 s (250 k-points, spin-polarised, light settings) on 4 vCPUs (AMD EPYC), summing to 51 s.", "r²SCAN relaxation (8 atoms, 250 k-points, 5 steps): 15 s on 4 vCPUs (AMD EPYC).", "r²SCAN single point with band energies (8 atoms, 250 k-points, bands at 69 k-points): 20 s on 4 vCPUs (AMD EPYC).", "r²SCAN single point with density of states (8 atoms, 5×5×5 k-mesh, 10×10×10 k-mesh for the density of states): 14 s on 4 vCPUs (AMD EPYC).", "r²SCAN+SOC single point with density of states (8 atoms, 5×5×5 k-mesh, 10×10×10 k-mesh for the density of states): 20 s on 16 vCPUs (Intel Xeon).", "Together these used 13 vCPU-minutes."]}}